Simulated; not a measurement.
{"title": "A matched pair for the selective deposition of Mo: MoCl₅, with tBuCOOH as the inhibitor, on Mo(110) and on SiO₂", "precursor": "MoCl₅ [molybdenum pentachloride]", "inhibitor": "tBuCOOH [pivalic acid]", "co-reactant": "H₂ [hydrogen]", "series": ["Selective deposition: MoCl₅ [molybdenum pentachloride], after each inhibitor, on two surfaces. The first is bare Mo(110), and the second is amorphous SiO₂ with 4.1 OH per nm²"], "method": "Plane-wave PAW DFT, on periodic slabs. Learned potentials quenched any glass and proposed the poses and paths, and r²SCAN+rVV10 refined the lowest, so it gives the structures, bond lengths and charges. The other functionals' energies are single points on those structures, with hybrids only where the slab has a gap. A lower pose or path may exist, and only a few sorts of first reaction were searched. On a layer those were up to three sorts at what is left of the surface, and one attack on the inhibitor.", "known_errors": "Such calculations failed our test of whether they predict a measured selectivity. A kinetic rule, which we fixed beforehand, turned their energies into a call of growth on one surface, on the other, or with no selectivity. It was right for 22 of 50 published cases (44%), where always saying “no selectivity” is right for 25. Of the 25 selective cases it got 6 and had 3 backwards, and it called 9 of the other 25 selective. Where all the functionals agreed it was right for 19 of 38. On 24 further cases it got 11, as does that same guess. This tests the slabs, the energies and that rule together, and says nothing of any one energy's accuracy. The simpler comparisons of rates that are given here weren't tested themselves, and neither they nor the methods' agreement should be read as a forecast of whether or where a film grows. Each surface is one small, ideal patch, which is taken to stay as it is. A rate is that of the most reactive site that was found, however scarce, so a face with few such sites can seem as reactive as one with many. Steps, grain boundaries, dirt, later reactions, the precursor's decomposition in the gas and the growth of nuclei are left out, so a ratio of first steps' rates isn't a film's selectivity. This method's transition states missed our check against measurements: r²SCAN+rVV10 put 18 of 19, mostly of small molecules on silicon and metals, lower against the gas than experiments do, and was off by 0.38 eV on average (76% of their mean size, or 3.7 decades in a rate at 250 °C), and rev-vdW-DF2 by 0.30 eV (59%). A second check judged r²SCAN+rVV10's mean errors by pass marks that we fixed beforehand. Its measurements are mostly of small molecules, and its desorptions mostly of weakly bound ones, near 200 K. The 55 free-energy barriers to desorption from metals were 22% off, mostly too high, which passes, but is no better than guessing one value for all (rev-vdW-DF2 was 30% off, mostly too low, and misses). Without Au and Ag r²SCAN+rVV10's error is 32%, which would miss. The 31 on bare oxides and graphite were 18% off, which passes (rev-vdW-DF2 was 29% off, and misses). The 20 prefactors of desorption were 1.5 decades off, mostly too high, which only just passes, but is no better than guessing one value for all. The 16 free-energy barriers to a first reaction on metals were 26% off, mostly too low, which misses (rev-vdW-DF2 was 26% off, mostly too low, and misses). The 14 free-energy barriers to a layer's decomposition on metals were 51% off, mostly too high, which misses, and is no better than guessing one value for all (rev-vdW-DF2 was 50% off, and misses). The worst was four times too high, in a perfect layer that left its fragments no free site, and 3 more layers gave no value. The 10 chances that a precursor reacts at a collision were 4.2 decades off, too high in 8, which misses, and is no better than guessing one value for all (rev-vdW-DF2 was 4.0 decades off, too high in 8, and misses). About half of those references are our estimates from the dose that saturates a face, whereas the calculation is for its best site. The 12 chances that H₂ or CH₄ reacts at a collision with a metal were 1.6 decades off, too high in 12, which passes (rev-vdW-DF2 was 1.0 decades off, too high in 10, and passes). The 43 full layers' densities were 27% off, which misses. On metals the outcome was right for 42 of 43 molecules that react on heating, and 18 of 27 that leave whole, which misses. Another 5 of its slowest cases hadn't ended. No rate was checked for a precursor of Mo, Ru or Hf, on a native oxide, or for any precursor on a layer. The SiO₂ slab isn't in its lowest form. The values here count from the slab as it was prepared, unless they say otherwise.", "definitions": "Energies are electronic ones, in eV, with no zero-point term. A binding energy, a top and a reaction energy count from the surface and the molecule apart, and are negative where they lie lower. A reaction's top is its highest saddle, or what stands in for one, and its products may lie higher still. Its barrier is that top above the whole molecule's bound state, as it's given. No barrier was searched between that state and the gas or a path's start, so the desorption barrier is taken as the binding's size. A reaction's values are those of the site where its path was followed, and its product may lie lower at another. A table of the fastest reaction's rates takes each method's own fastest at each temperature. But on a layer each reaction's way in from the gas was followed too, and gives the top where it's the harder step. A layer's loss counts from the intact layer, with any co-reactant apart. It's that of one of the better-held molecules, so a weaker one may go sooner, and the last ones later. A method that has no value for it is given r²SCAN+rVV10's in the fates. Those and the uptakes are a freshly dosed layer's, before any co-reactant. A star marks what is bound to the surface, and ·H a molecule or ligand that has taken up a hydrogen.", "rates": {"about": "Rates are by transition-state theory, from each named method's energies on r²SCAN+rVV10's structures, with a value for each temperature. The spread is the range of the methods' logarithms. rev-vdW-DF2 and optB88-vdW are close kin, so their agreement shows little. Gases are ideal, with their translation, rigid rotation, symmetry number and spin. Calculated vibrations are r²SCAN+rVV10's harmonic ones, of the whole molecule and of the surface's light atoms that it engages. A small imaginary one counts as real, and any under 50 cm⁻¹ is raised to that. Vibrations from the clean face are r²SCAN+rVV10's harmonic ones for the same sort of state without the inhibitor, so they leave out any entropy that crowding takes. Estimated vibrations come from a rule of ours, which turns a gas's rigid motions into soft vibrations and is fitted to calculated ones, so their prefactors are only typical ones. On 919 calculated states, most of them outside that fit, it misses the free energy's thermal part by 12% on average (about 13-fold in a rate at 280 °C), and by far more with bulky ligands, so it's shifted to match a like calculated state where there is one. Every site is taken to cover 0.2 nm², to match the calculated one, to ignore its neighbours and to trap each molecule that strikes it while it's empty. Desorption follows from that by detailed balance. “At once” marks a constant over kT/h, about 10¹³ s⁻¹, where this theory fails and no spread is given. A reaction's rate is how fast an unreacted site is converted for good, if that were its only reaction. A product can fall back until its by-product leaves, or until a further step uses it up, which is assumed to take a second. Only the time that a site spends unreacted is counted, so a rate can exceed that step's. A reaction with no barrier, whose product lies below the bound molecule, is taken straight from the gas, with no wait as that molecule, so its rate is an upper limit. A layer's group that leaves as a molecule counts as lost only once it's in the gas. An H atom that splits off an arriving molecule on a metal is assumed not to return. The rate includes the wait for a molecule, so it can't exceed the collisions, and methods that all reach that limit may still differ on the barrier. Tunnelling, other conformers and a weakly bound molecule's free gliding are left out, so the spread isn't the whole error. These are single steps on an ideal face, and not rates of growth.", "celsius": [250, 400, 550], "pressures_Pa": {"precursor": 10, "inhibitor": 100, "co-reactant": 100}}, "surfaces": {"Mo(110)": {"is": "bare Mo(110)", "work_function_eV": {"r²SCAN+rVV10": 4.74}}, "SiO₂": {"is": "amorphous SiO₂ with 4.1 OH per nm²", "note": "This is one patch of 1.5 nm² of one glass, whose sites differ from each other and from other patches'. It has strained small rings, and hollows about 5 Å deep.", "slab's_band_edges_from_the_vacuum_eV": {"r²SCAN+rVV10": {"highest_filled": -8.15, "lowest_empty": -1.93}, "HSE06-D3(BJ)": {"highest_filled": -9.09, "lowest_empty": -1.75}}}}, "precursor_on_the_clean_surfaces": {"Mo(110)": {"cell": "1.12 nm², 64 atoms before the gas, 3×3 k-points and 510 eV", "doubts": ["Some of these results are doubtful; see the notes after them."], "whole_molecule": {"held_by": "4 bonds between its Mo and the face's Mo and 8 bonds between its Cl and the face's Mo", "shortest_distances_Å": {"its Mo to the face's Mo": 2.58, "its Cl to the face's Mo": 2.41}, "its_most_stretched_bond": "Mo–Cl, by 16%", "bader_charge_of_the_bound_molecule_e": -1.8, "binding_energy_eV": {"r²SCAN+rVV10": -6.78, "rev-vdW-DF2": -6.31, "optB88-vdW": -6.23, "spread": "0.55 eV (8%)"}, "vibrations": "calculated", "desorption": {"log10_prefactor_per_second_at_400_C": 17.4, "log10_rate_constant_per_second": {"r²SCAN+rVV10": [-46.6, -32.3, -23.3], "rev-vdW-DF2": [-42.0, -28.8, -20.4], "optB88-vdW": [-41.3, -28.2, -19.9], "spread": [5.3, 4.1, 3.4]}}}, "fastest_reaction_by_r²SCAN+rVV10_at_400_C": {"equation": "MoCl₅ → MoCl₄* + Cl*", "doubts": ["Some of these results are doubtful; see the notes after them."], "sort": "scission of its Mo–Cl bond", "bader_charge_of_the_gas's_atoms_at_its_end_e": -2.19, "reaction_energy_eV": {"r²SCAN+rVV10": -7.56, "rev-vdW-DF2": -6.98, "optB88-vdW": -6.85, "spread": "0.71 eV (9%)"}, "vibrations": "calculated", "notes_on_the_results": {"doubts": ["No barrier was found on the path to its product, so its rate is an upper limit."]}}, "log10_rate_of_the_fastest_reaction_per_site_per_second": {"r²SCAN+rVV10": [4.1, 4.1, 4.0], "rev-vdW-DF2": [4.1, 4.1, 4.0], "optB88-vdW": [4.1, 4.1, 4.0], "spread": [0.0, 0.0, 0.0]}, "notes_on_the_results": {"doubts": ["The search for poses also met a reacted state (MoCl₅ → MoCl₃* + Cl* + Cl*) at about -7.7 eV in r²SCAN+rVV10, below the bound molecule and every product on the surface that is given. No path to it is given, so the molecule may be held more firmly than these values and rates suggest."]}}, "SiO₂": {"cell": "1.45 nm², 101 atoms before the gas, 1×1 k-points and 540 eV", "whole_molecule": {"held_by": "1 bond between its Mo and the face's O and 1 hydrogen bond between its Cl and the face's H", "shortest_distances_Å": {"its Mo to the face's O": 2.28, "its Cl to the face's H": 2.11}, "bader_charge_of_the_bound_molecule_e": -0.04, "binding_energy_eV": {"r²SCAN+rVV10": -1.08, "rev-vdW-DF2": -0.9, "optB88-vdW": -1.18, "HSE06-D3(BJ)": -1.15, "spread": "0.28 eV (26%)"}, "vibrations": "calculated", "desorption": {"log10_prefactor_per_second_at_400_C": 17.6, "log10_rate_constant_per_second": {"r²SCAN+rVV10": [8.3, 10.4, 11.7], "rev-vdW-DF2": [10.0, 11.7, 12.8], "optB88-vdW": [7.4, 9.7, 11.1], "HSE06-D3(BJ)": [7.6, 9.9, 11.3], "spread": [2.6, 2.0, 1.7]}}}, "fastest_reaction_by_r²SCAN+rVV10_at_400_C": {"equation": "O–H* + MoCl₅ → O–MoCl₄* + HCl", "doubts": ["Some of these results are doubtful; see the notes after them."], "sort": "exchange of its Cl with the face's O–H", "lengths_at_its_top_Å": {"O–H, parting": 1.83, "H–Cl, forming": 1.31, "Mo–O, forming": 1.96}, "barrier_eV": {"r²SCAN+rVV10": 0.66, "rev-vdW-DF2": 0.6, "optB88-vdW": 0.56, "HSE06-D3(BJ)": 0.64, "spread": "0.10 eV (15%)"}, "top_eV": {"r²SCAN+rVV10": -0.41, "rev-vdW-DF2": -0.31, "optB88-vdW": -0.62, "HSE06-D3(BJ)": -0.51, "spread": "0.31 eV (76%)"}, "reaction_energy_with_the_by_product_in_the_gas_eV": {"r²SCAN+rVV10": -0.2, "rev-vdW-DF2": -0.15, "optB88-vdW": -0.4, "HSE06-D3(BJ)": -0.35, "spread": "0.25 eV (125%)"}, "the_same_with_the_product_settled_to_a_lower_form_which_the_rates_do_not_use_eV": {"r²SCAN+rVV10": -0.67, "rev-vdW-DF2": -0.5, "optB88-vdW": -0.65, "HSE06-D3(BJ)": -0.72, "spread": "0.22 eV (33%)"}, "desorption_barrier_of_the_by_product_eV": {"r²SCAN+rVV10": 0.34, "rev-vdW-DF2": 0.31, "optB88-vdW": 0.4, "HSE06-D3(BJ)": 0.37, "spread": "0.09 eV (26%)"}, "vibrations": "calculated", "log10_prefactor_per_second_at_400_C": 13.3, "notes_on_the_results": {"doubts": ["Another proposed path, which might be lower, came to nothing in DFT."]}}, "log10_rate_of_the_fastest_reaction_per_site_per_second": {"r²SCAN+rVV10": [3.1, 2.3, 1.8], "rev-vdW-DF2": [2.2, 1.6, 1.2], "optB88-vdW": [4.1, 3.7, 3.1], "HSE06-D3(BJ)": [3.8, 3.0, 2.4], "spread": [1.9, 2.1, 1.9]}, "other_reactions": [{"equation": "MoCl₅ → MoCl₄* + Cl*", "no_result": "DFT followed it, but its top, its product or its rate was unsound, so its values are left out. As calculated it wasn't clearly faster than those that are given, though it might be."}]}}, "inhibitor_on_the_clean_surfaces": {"Mo(110)": {"cell": "1.12 nm², 64 atoms before the gas, 3×3 k-points and 540 eV", "whole_molecule": {"held_by": "1 bond between its C and the face's Mo and 4 bonds between its O and the face's Mo", "shortest_distances_Å": {"its C to the face's Mo": 2.17, "its O to the face's Mo": 2.15}, "its_most_stretched_bond": "C–O, by 20%", "bader_charge_of_the_bound_molecule_e": -1.04, "binding_energy_eV": {"r²SCAN+rVV10": -2.17, "rev-vdW-DF2": -1.87, "optB88-vdW": -1.94, "spread": "0.30 eV (14%)"}, "vibrations": "calculated", "desorption": {"log10_prefactor_per_second_at_400_C": 18.3, "log10_rate_constant_per_second": {"r²SCAN+rVV10": [-2.1, 2.5, 5.3], "rev-vdW-DF2": [0.8, 4.7, 7.1], "optB88-vdW": [0.1, 4.2, 6.8], "spread": [2.9, 2.2, 1.8]}}}, "fastest_reaction_by_r²SCAN+rVV10_at_400_C": {"equation": "tBuCOOH → C₅H₉O* + O* + H*, in which further bonds part too", "sort": "scission of its O–H bond", "lengths_at_its_top_Å": {"O–H, parting": 1.26}, "bader_charge_of_the_gas's_atoms_at_its_end_e": -2.74, "barrier_eV": {"r²SCAN+rVV10": 0.51, "rev-vdW-DF2": 0.45, "optB88-vdW": 0.5, "spread": "0.06 eV (12%)"}, "top_eV": {"r²SCAN+rVV10": -1.66, "rev-vdW-DF2": -1.42, "optB88-vdW": -1.44, "spread": "0.24 eV (14%)"}, "reaction_energy_eV": {"r²SCAN+rVV10": -4.71, "rev-vdW-DF2": -4.26, "optB88-vdW": -4.3, "spread": "0.45 eV (10%)"}, "vibrations": "calculated", "log10_prefactor_per_second_at_400_C": 13.1, "notes_on_the_results": {"doubts": ["Bonds other than its own changed too, and the energies include that."]}}, "log10_rate_of_the_fastest_reaction_per_site_per_second": {"r²SCAN+rVV10": [5.4, 5.3, 5.3], "rev-vdW-DF2": [5.4, 5.3, 5.3], "optB88-vdW": [5.4, 5.3, 5.3], "spread": [0.0, 0.0, 0.0]}, "other_reactions": [{"equation": "tBuCOOH → C₅H₉O₂* + H*, by C–H scission", "doubts": ["Some of these results are doubtful; see the notes after them."], "r²SCAN+rVV10": {"reaction_energy_eV": -2.17}, "notes_on_the_results": {"doubts": ["Its reaction energy is that of a lower form of the product, to which no way was calculated."]}}]}, "SiO₂": {"cell": "1.45 nm², 101 atoms before the gas, 1×1 k-points and 540 eV", "whole_molecule": {"held_by": "2 hydrogen bonds between its O and the face's H and 1 hydrogen bond between its H and the face's O", "shortest_distances_Å": {"its O to the face's H": 1.74, "its H to the face's O": 1.83}, "bader_charge_of_the_bound_molecule_e": 0.04, "binding_energy_eV": {"r²SCAN+rVV10": -1.32, "rev-vdW-DF2": -1.24, "optB88-vdW": -1.47, "HSE06-D3(BJ)": -1.36, "ωB97M-V": -1.3, "spread": "0.23 eV (17%)"}, "vibrations": "calculated", "desorption": {"log10_prefactor_per_second_at_400_C": 18.5, "log10_rate_constant_per_second": {"r²SCAN+rVV10": [6.9, 9.5, 11.1], "rev-vdW-DF2": [7.7, 10.1, 11.6], "optB88-vdW": [5.4, 8.4, 10.2], "HSE06-D3(BJ)": [6.5, 9.2, 10.9], "ωB97M-V": [7.1, 9.7, 11.2], "spread": [2.3, 1.7, 1.4]}}}, "fastest_reaction_by_r²SCAN+rVV10_at_400_C": {"equation": "OH* + tBuCOOH → O₂CtBu* + H₂O", "doubts": ["Some of these results are doubtful; see the notes after them."], "sort": "condensation of its O–H with the face's O–H group", "lengths_at_its_top_Å": {"O–H, parting": 1.03, "Si–O, parting": 1.71, "H–O, forming": 1.47, "Si–O, forming": 1.99}, "barrier_eV": {"r²SCAN+rVV10": 1.21, "rev-vdW-DF2": 1.19, "optB88-vdW": 1.25, "HSE06-D3(BJ)": 1.27, "ωB97M-V": 1.22, "spread": "0.08 eV (7%)"}, "top_eV": {"r²SCAN+rVV10": -0.11, "rev-vdW-DF2": -0.04, "optB88-vdW": -0.22, "HSE06-D3(BJ)": -0.1, "ωB97M-V": -0.08, "spread": "0.18 eV (164%)"}, "reaction_energy_with_the_by_product_in_the_gas_eV": {"r²SCAN+rVV10": -0.14, "rev-vdW-DF2": -0.07, "optB88-vdW": -0.25, "HSE06-D3(BJ)": -0.16, "ωB97M-V": -0.2, "spread": "0.18 eV (129%)"}, "the_same_with_the_product_settled_to_a_lower_form_which_the_rates_do_not_use_eV": {"r²SCAN+rVV10": -0.32, "rev-vdW-DF2": -0.26, "optB88-vdW": -0.41, "HSE06-D3(BJ)": -0.36, "ωB97M-V": -0.37, "spread": "0.15 eV (47%)"}, "desorption_barrier_of_the_by_product_eV": {"r²SCAN+rVV10": 0.33, "rev-vdW-DF2": 0.28, "optB88-vdW": 0.33, "HSE06-D3(BJ)": 0.28, "ωB97M-V": 0.3, "spread": "0.05 eV (15%)"}, "vibrations": "calculated", "log10_prefactor_per_second_at_400_C": 12.5, "notes_on_the_results": {"doubts": ["One of its bonds parts where no saddle was located, so its saddle is that of another stage."]}}, "log10_rate_of_the_fastest_reaction_per_site_per_second": {"r²SCAN+rVV10": [-0.6, -0.6, -0.7], "rev-vdW-DF2": [-1.2, -1.1, -1.1], "optB88-vdW": [0.3, 0.2, 0.0], "HSE06-D3(BJ)": [-0.7, -0.7, -0.7], "ωB97M-V": [-0.8, -0.8, -0.8], "spread": [1.5, 1.3, 1.1]}, "other_reactions": [{"equation": "tBuCOOH → O₂CtBu* + H*, by O–H scission, opening one of the face's Si–O bonds", "doubts": ["Some of these results are doubtful; see the notes after them."], "r²SCAN+rVV10": {"reaction_energy_eV": -0.81}, "notes_on_the_results": {"doubts": ["At 400 °C its product mostly falls back.", "Its reaction energy is that of a lower form of the product, to which no way was calculated."]}}]}}, "inhibitor_layers": {"Mo(110)": {"form": "a layer of C₅H₉O and O from tBuCOOH, held by C–Mo and O–Mo bonds (tBuCOOH → C₅H₉O* + O* + ½ H₂)", "doubts": ["Some of these results are doubtful; see the notes after them."], "molecules_in_the_cell": 4, "molecules_per_nm2": 2.6, "height_Å": 5.0, "bonds_to_the_face_of_its_largest_fragment": {"C–Mo": {"for_each_molecule": 2.8, "mean_Å": 2.29}, "O–Mo": {"for_each_molecule": 2.8, "mean_Å": 2.19}}, "share_of_the_face_hidden_from_above": 0.9, "widest_opening_from_above_Å": 1.4, "widest_opening_with_one_missing_Å": 4.5, "energy_of_adding_the_first_eV": {"r²SCAN+rVV10": -4.26, "rev-vdW-DF2": -3.93, "optB88-vdW": -4.0, "spread": "0.33 eV (8%)"}, "loss_by_heat": {"equation": "C₅H₉O* → C₄H₉* + CO*", "doubts": ["An acid's layer on a metal may also decompose by C–O or C–H scission, which wasn't searched, and so may go far sooner than this.", "Some of these results are doubtful; see the notes after them."], "top_eV": {"r²SCAN+rVV10": 1.79, "rev-vdW-DF2": 1.73, "optB88-vdW": 1.77, "spread": "0.06 eV (3%)"}, "reaction_energy_eV": {"r²SCAN+rVV10": 1.73, "rev-vdW-DF2": 1.69, "optB88-vdW": 1.71, "spread": "0.04 eV (2%)"}, "vibrations": "calculated and estimated", "log10_rate_of_crossing_its_top_per_molecule_per_second": {"r²SCAN+rVV10": [-3.0, 0.7, 3.0], "rev-vdW-DF2": [-2.4, 1.1, 3.3], "optB88-vdW": [-2.8, 0.8, 3.1], "spread": [0.6, 0.4, 0.3]}, "notes_on_the_results": {"doubts": ["By r²SCAN+rVV10 at 400 °C its product mostly falls back, so its rate of crossing is an upper limit on its decomposing by this path.", "In C₅H₉O* → C₄H₉* + CO* nothing was followed to the gas. Its products lie where the path ended, which may be far above their lowest places. So the molecule may decompose nearly as fast as it crosses that top."]}}, "loss_by_H₂": {"equation": "C₅H₉O* + H₂ → C₅H₁₀O + H*", "doubts": ["Some of these results are doubtful; see the notes after them."], "note": "Its top isn't given, as no sound one was located.", "the_same_with_the_product_settled_to_a_lower_form_which_the_rates_do_not_use_eV": {"r²SCAN+rVV10": 1.71, "rev-vdW-DF2": 1.55, "optB88-vdW": 1.67, "spread": "0.16 eV (9%)"}, "vibrations": "calculated", "notes_on_the_results": {"doubts": ["One of its bonds parts where no saddle was located, so its saddle is that of another stage.", "The layer is crowded, in that its weakest molecule gains 0.5 eV less than a lone one in r²SCAN+rVV10. Any one molecule's loss can relieve that, so a fast loss may only thin the layer."]}}, "notes_on_the_results": {"doubts": ["A lone molecule's first product reacted further as DFT relaxed it, and the layer is of what it became. In a crowded layer that might not happen."]}}, "SiO₂": {"form": "a layer of C₅H₉O₂ from tBuCOOH, held by O–Si bonds, in place of some of the face's OH (tBuCOOH + OH* → C₅H₉O₂* + H₂O)", "molecules_in_the_cell": 4, "molecules_per_nm2": 2.8, "height_Å": 3.9, "bonds_to_the_face": {"O–Si": {"for_each_molecule": 1.0, "mean_Å": 1.65}}, "hydrogen_bonds": {"the face's O–H to its O": {"for_each_molecule": 0.2, "mean_Å": 1.72}}, "share_of_the_face_hidden_from_above": 0.78, "widest_opening_from_above_Å": 2.5, "widest_opening_with_one_missing_Å": 5.6, "face's_protons_left_in_the_cell": {"O–H": 2}, "energy_of_adding_the_first_eV": {"r²SCAN+rVV10": -0.32, "rev-vdW-DF2": -0.27, "optB88-vdW": -0.41, "HSE06-D3(BJ)": -0.35, "ωB97M-V": -0.37, "spread": "0.14 eV (44%)"}, "loss_by_heat": {"equation": "C₅H₉O₂* + H* → tBuCOOH", "doubts": ["Some of these results are doubtful; see the notes after them."], "top_eV": {"r²SCAN+rVV10": 1.27, "rev-vdW-DF2": 1.01, "optB88-vdW": 1.04, "HSE06-D3(BJ)": 1.26, "ωB97M-V": 1.25, "spread": "0.26 eV (20%)"}, "reaction_energy_with_the_by_product_in_the_gas_eV": {"r²SCAN+rVV10": 1.79, "rev-vdW-DF2": 1.45, "optB88-vdW": 1.68, "HSE06-D3(BJ)": 1.74, "ωB97M-V": 1.8, "spread": "0.35 eV (20%)"}, "vibrations": "calculated", "log10_rate_per_molecule_per_second": {"r²SCAN+rVV10": [1.2, 4.0, 5.8], "rev-vdW-DF2": [3.7, 5.9, 7.3], "optB88-vdW": [2.8, 5.6, 7.1], "HSE06-D3(BJ)": [1.3, 4.1, 5.8], "ωB97M-V": [1.2, 4.1, 5.9], "spread": [2.5, 1.9, 1.5]}, "notes_on_the_results": {"doubts": ["The step C₅H₉O₂* + H* → tBuCOOH uses up a cell's 2 remaining acidic H, so by itself it can take at most 2 of its 4 molecules, and only thins the layer.", "The layer is crowded, in that its weakest molecule gains 0.4 eV less than a lone one in r²SCAN+rVV10. Any one molecule's loss can relieve that, so a fast loss may only thin the layer."]}}, "loss_by_H₂": {"equation": "C₅H₉O₂* + H₂ → tBuCOOH + H*", "doubts": ["Some of these results are doubtful; see the notes after them."], "top_eV": {"r²SCAN+rVV10": 1.57, "rev-vdW-DF2": 1.46, "optB88-vdW": 1.54, "HSE06-D3(BJ)": 1.56, "ωB97M-V": 1.73, "spread": "0.27 eV (17%)"}, "vibrations": "calculated", "notes_on_the_results": {"doubts": ["The layer is crowded, in that its weakest molecule gains 0.4 eV less than a lone one in r²SCAN+rVV10. Any one molecule's loss can relieve that, so a fast loss may only thin the layer."]}}}}, "precursor_on_a_full_layer": {"Mo(110)": {"note": "These take the layer as given, though r²SCAN+rVV10 doesn't show it to stay at 400 or 550 °C.", "cell": "1.54 nm², with 152 atoms in the slab and its layer, 2×2 k-points and a cutoff of 540 eV", "doubts": ["Some of these results are doubtful; see the notes after them."], "whole_molecule": {"held_by": "the charge that it has traded with the surface, with no bond or hydrogen bond, going by distances", "shortest_distances_Å": {"its Cl to an inhibitor's H": 2.62}, "height_of_its_Mo_above_the_undisturbed_layer's_highest_heavy_atom_Å": 2.8, "bader_charge_of_the_bound_molecule_e": -0.61, "binding_energy_eV": {"r²SCAN+rVV10": -1.14, "rev-vdW-DF2": -0.81, "optB88-vdW": -1.0, "spread": "0.33 eV (29%)"}, "vibrations": "estimated", "desorption": {"log10_prefactor_per_second_at_400_C": 16.8, "log10_rate_constant_per_second": {"r²SCAN+rVV10": [7.2, 9.4, 10.7], "rev-vdW-DF2": [10.4, 11.8, 12.7], "optB88-vdW": [8.6, 10.5, 11.6], "spread": [3.2, 2.4, 2.0]}}}, "fastest_reaction_by_r²SCAN+rVV10_at_400_C": {"doubts": ["Some of these results are doubtful; see the notes after them."], "sort": "scission of its Mo–Cl bond", "barrier_eV": {"r²SCAN+rVV10": 0.06, "rev-vdW-DF2": 0.26, "optB88-vdW": 0.18, "spread": "0.20 eV"}, "reaction_energy_eV": {"r²SCAN+rVV10": -2.37, "rev-vdW-DF2": -1.6, "optB88-vdW": -1.75, "spread": "0.77 eV (32%)"}, "vibrations": "from the clean face and estimated", "log10_prefactor_per_second_at_400_C": 12.2, "notes_on_the_results": {"doubts": ["A constrained structure stands in for its transition state, so its rate is rough. By r²SCAN+rVV10 at 400 °C its product mostly falls back, so its rate rests on the assumed further step, and would be higher if that is quicker.", "Its top is a structure with the whole precursor held where its way in between the inhibitors was hardest in the learned potential. That top, and so the barrier, are those of getting in between the inhibitors, and not of the change in bonds.", "The search moved inhibitors by up to 2.7 Å across the face, and the energies include that. No barrier to those moves was calculated, so the layer may block more than this shows.", "Other bonds changed too, or an inhibitor was pushed up, and the energies include that."]}}, "log10_rate_of_the_fastest_reaction_per_site_per_second": {"r²SCAN+rVV10": [4.1, 2.7, -0.4], "rev-vdW-DF2": [0.2, -3.0, -5.0], "optB88-vdW": [1.6, -1.9, -4.1], "spread": [3.9, 5.7, 4.6]}, "notes_on_the_results": {"doubts": ["The bound precursor is partly or wholly an ion, with no bond to the face or the layer. Such ions repel, so this binding holds only for about one to a cell, and doesn't show that they would fill the sites. No hybrid checked that transfer of charge, which semilocal functionals tend to overstate."]}}, "SiO₂": {"note": "These take the layer as given, though r²SCAN+rVV10 doesn't show it to stay at 250 or 400 or 550 °C.", "cell": "1.45 nm², with 157 atoms in the slab and its layer, 1×1 k-points and a cutoff of 540 eV", "not_searched": ["The clean face's reaction MoCl₅ → MoCl₄* + Cl* wasn't searched here."], "whole_molecule": {"held_by": "bonding of its Mo to an inhibitor's O and hydrogen bonding of its Cl to the face's H", "shortest_distances_Å": {"its Cl to the face's H": 2.25, "its Mo to an inhibitor's O": 2.11}, "height_of_its_Mo_above_the_undisturbed_layer's_highest_heavy_atom_Å": -1.4, "bader_charge_of_the_bound_molecule_e": -0.12, "binding_energy_eV": {"r²SCAN+rVV10": -0.93, "rev-vdW-DF2": -0.76, "optB88-vdW": -1.11, "HSE06-D3(BJ)": -0.97, "spread": "0.35 eV (38%)"}, "vibrations": "estimated", "desorption": {"log10_prefactor_per_second_at_400_C": 17.6, "log10_rate_constant_per_second": {"r²SCAN+rVV10": [9.2, 11.1, 12.3], "rev-vdW-DF2": [10.8, 12.3, "at once"], "optB88-vdW": [7.4, 9.7, 11.1], "HSE06-D3(BJ)": [8.8, 10.8, 12.0], "spread": [3.4, 2.6, null]}}}, "fastest_reaction_by_r²SCAN+rVV10_at_400_C": {"equation": "[C₅H₉O₂]* + MoCl₅ → Cl* + [C₅H₉O₂]MoCl₄, where the inhibitor's group is in square brackets", "doubts": ["Some of these results are doubtful; see the notes after them."], "sort": "an attack at the O that anchors the inhibitor, with a ligand going to the face's Si", "lengths_at_its_top_Å": {"Mo–Cl, parting": 2.63, "O–Si, parting": 2.1, "Mo–O, forming": 3.59, "Cl–Si, forming": 2.23}, "barrier_eV": {"r²SCAN+rVV10": 1.05, "rev-vdW-DF2": 0.93, "optB88-vdW": 1.0, "HSE06-D3(BJ)": 1.07, "spread": "0.14 eV (13%)"}, "reaction_energy_with_the_by_product_in_the_gas_eV": {"r²SCAN+rVV10": -0.17, "rev-vdW-DF2": -0.19, "optB88-vdW": -0.01, "HSE06-D3(BJ)": -0.07, "spread": "0.18 eV (106%)"}, "desorption_barrier_of_the_by_product_eV": {"r²SCAN+rVV10": 0.66, "rev-vdW-DF2": 0.55, "optB88-vdW": 1.03, "HSE06-D3(BJ)": 0.69, "spread": "0.48 eV (73%)"}, "vibrations": "estimated", "log10_prefactor_per_second_at_400_C": 13.2, "notes_on_the_results": {"doubts": ["Its saddle is so flat that the precursor's and the reacting atoms' vibrations show no unstable mode, so it may be only a shoulder."]}}, "log10_rate_of_the_fastest_reaction_per_site_per_second": {"r²SCAN+rVV10": [-2.5, -2.1, -1.8], "rev-vdW-DF2": [-3.0, -2.5, -2.1], "optB88-vdW": [-0.2, -0.3, -0.3], "HSE06-D3(BJ)": [-2.3, -1.9, -1.6], "spread": [2.8, 2.2, 1.8]}, "other_reactions": [{"equation": "O–H* + MoCl₅ → O–MoCl₄* + HCl", "r²SCAN+rVV10": {"reaction_energy_with_the_by_product_in_the_gas_eV": -0.3}}]}}, "precursor_on_a_layer_with_one_molecule_missing": {"Mo(110)": {"note": "These take the layer as given, though r²SCAN+rVV10 doesn't show it to stay at 400 or 550 °C.", "cell": "1.54 nm², with 136 atoms in the slab and its layer, 2×2 k-points and a cutoff of 540 eV", "not_searched": ["No further reaction was searched, since in the learned potential the precursor reacts freely with the face itself."], "whole_molecule": "No adsorbed state in which it stays whole is given.", "fastest_reaction_by_r²SCAN+rVV10_at_400_C": {"equation": "MoCl₅ → MoCl₄* + Cl*", "doubts": ["Some of these results are doubtful; see the notes after them."], "sort": "scission of its Mo–Cl bond", "reaction_energy_eV": {"r²SCAN+rVV10": -5.83, "rev-vdW-DF2": -5.26, "optB88-vdW": -5.22, "spread": "0.61 eV (10%)"}, "vibrations": "from the clean face", "notes_on_the_results": {"doubts": ["No barrier was found on the path to its product, so its rate is an upper limit.", "That nothing hinders its way from the gas is the learned potential's finding alone."]}}, "log10_rate_of_the_fastest_reaction_per_site_per_second": {"r²SCAN+rVV10": [4.1, 4.1, 4.0], "rev-vdW-DF2": [4.1, 4.1, 4.0], "optB88-vdW": [4.1, 4.1, 4.0], "spread": [0.0, 0.0, 0.0]}, "other_reactions": [{"equation": "MoCl₅ → its products* (Mo–Cl parted)", "doubts": ["Some of these results are doubtful; see the notes after them."], "r²SCAN+rVV10": {"reaction_energy_eV": -6.17}, "notes_on_the_results": {"doubts": ["No barrier was found.", "That nothing hinders its way from the gas is the learned potential's finding alone."]}}], "notes_on_the_results": {"doubts": ["No sound bound state of the whole precursor was found, but a pose reacted as DFT relaxed it."]}}, "SiO₂": {"note": "These take the layer as given, though r²SCAN+rVV10 doesn't show it to stay at 250 or 400 or 550 °C.", "cell": "1.45 nm², with 143 atoms in the slab and its layer, 1×1 k-points and a cutoff of 540 eV", "not_searched": ["The clean face's reaction MoCl₅ → MoCl₄* + Cl* wasn't searched here."], "whole_molecule": {"held_by": "bonding of its Mo to an inhibitor's O and hydrogen bonding of its Cl to the face's H", "shortest_distances_Å": {"its Cl to the face's H": 2.19, "its Mo to an inhibitor's O": 2.13}, "height_of_its_Mo_above_the_undisturbed_layer's_highest_heavy_atom_Å": -1.3, "bader_charge_of_the_bound_molecule_e": -0.09, "binding_energy_eV": {"r²SCAN+rVV10": -1.04, "rev-vdW-DF2": -0.87, "optB88-vdW": -1.19, "HSE06-D3(BJ)": -1.12, "spread": "0.32 eV (31%)"}, "vibrations": "estimated", "desorption": {"log10_prefactor_per_second_at_400_C": 17.5, "log10_rate_constant_per_second": {"r²SCAN+rVV10": [7.6, 9.8, 11.2], "rev-vdW-DF2": [9.2, 11.1, 12.2], "optB88-vdW": [6.1, 8.7, 10.3], "HSE06-D3(BJ)": [6.8, 9.2, 10.7], "spread": [3.1, 2.4, 1.9]}}}, "fastest_reaction_by_r²SCAN+rVV10_at_400_C": {"equation": "O–H* + MoCl₅ → O–MoCl₄* + HCl", "sort": "exchange of its Cl with the face's O–H", "lengths_at_its_top_Å": {"O–H, parting": 1.32, "H–Cl, forming": 1.46, "Mo–O, forming": 2.0}, "barrier_eV": {"r²SCAN+rVV10": 1.1, "rev-vdW-DF2": 1.05, "optB88-vdW": 1.06, "HSE06-D3(BJ)": 1.13, "spread": "0.08 eV (7%)"}, "top_eV": {"r²SCAN+rVV10": 0.05, "rev-vdW-DF2": 0.18, "optB88-vdW": -0.13, "HSE06-D3(BJ)": 0.01, "spread": "0.31 eV"}, "reaction_energy_with_the_by_product_in_the_gas_eV": {"r²SCAN+rVV10": -0.03, "rev-vdW-DF2": 0.07, "optB88-vdW": -0.17, "HSE06-D3(BJ)": -0.23, "spread": "0.30 eV"}, "desorption_barrier_of_the_by_product_eV": {"r²SCAN+rVV10": 0.33, "rev-vdW-DF2": 0.27, "optB88-vdW": 0.38, "HSE06-D3(BJ)": 0.24, "spread": "0.14 eV (42%)"}, "vibrations": "calculated and from the clean face and estimated", "log10_prefactor_per_second_at_400_C": 13.2}, "log10_rate_of_the_fastest_reaction_per_site_per_second": {"r²SCAN+rVV10": [-0.8, -0.7, -0.7], "rev-vdW-DF2": [-2.0, -1.7, -1.4], "optB88-vdW": [1.0, 0.6, 0.5], "HSE06-D3(BJ)": [-0.4, -0.4, -0.4], "spread": [3.0, 2.3, 1.9]}, "other_reactions": [{"equation": "[C₅H₉O₂]* + MoCl₅ → Cl* + [C₅H₉O₂]MoCl₄, where the inhibitor's group is in square brackets", "doubts": ["Some of these results are doubtful; see the notes after them."], "r²SCAN+rVV10": {"reaction_energy_with_the_by_product_in_the_gas_eV": 0.0}, "notes_on_the_results": {"doubts": ["Its saddle wasn't followed down to the reactants and the products."]}}]}}, "comparison": {"about": "These are calculated steps on ideal slabs, and no forecast of whether or where a film grows, even where the methods agree. A rule that we built on such steps called 22 of 50 published cases of selective deposition rightly (44%), where always saying “no selectivity” gets 25. What follows comes from the same states as the rates above. The precursor's uptake is how often an empty site gains it for at least a second. Where the bound molecule stays that long, every collision is assumed to count, less any that a calculated saddle before that state turns back. Otherwise it's the collisions times the chance of its likeliest reaction that leaves its central atom there. It has a range where a product can fall back or carry that atom off, or where the whole molecule, if it ignored its neighbours, would fill most sites but leaves within a second, as the further step that uses that state up takes a second or no time. Where r²SCAN+rVV10 has a by-product leave within that second, its calculated exit is the further step, and gives no range. By our own criterion the inhibitor stays where a lone molecule takes the layer's form within 100 s at 100 Pa, and then can't return to the gas within a second. A form that loses an H to a metal, or an acidic one to a bare metallic nitride's N or a metal's adsorbed O (whose hop to the metal is assumed), stays instead unless it's over 0.2 eV uphill in free energy, with that H adsorbed or gone as H₂ at 0.1 Pa, and always where we lack the H's energy. The layer is then taken to be complete, unless heat removes one of its molecules, or takes one over the top of a scission on a metal (other than a β hydrogen's), within a second, which may only thin it, and the precursor then has no rate. Nor has it where a form that wouldn't last crosses such a top, or loses one of two fragments other than H, sooner than it returns to the gas. Otherwise, where no form stays the surface is taken to be clean, though a few molecules may still break there, and where only another form does, whose layer wasn't calculated, the precursor has no rate. A layer is full by our own cut-off on what a further molecule gains, and a missing molecule's site is as it was before the inhibitor came. Further bonds, cross-links and reactions of a molecule's leftover ligands are left out, and only a few sorts of loss were searched. A form that has given off a by-product is assumed not to return, though on a hydroxylated oxide it might, by taking a neighbouring OH's proton.", "the_inhibitor's_fate": {"Mo(110)": {"note": "These leave out a possible way of decomposing, which wasn't searched.", "r²SCAN+rVV10": ["stays as fragments", "may decompose", "thins or decomposes"], "rev-vdW-DF2": ["stays as fragments", "may decompose", "thins or decomposes"], "optB88-vdW": ["stays as fragments", "may decompose", "thins or decomposes"]}, "SiO₂": {"r²SCAN+rVV10": ["is thinned by heat", "is thinned by heat", "is thinned by heat"], "rev-vdW-DF2": ["is thinned by heat", "is thinned by heat", "is thinned by heat"], "optB88-vdW": ["is thinned by heat", "is thinned by heat", "is thinned by heat"], "HSE06-D3(BJ)": ["is thinned by heat", "is thinned by heat", "is thinned by heat"], "ωB97M-V": ["is thinned by heat", "is thinned by heat", "is thinned by heat"]}}, "log10_of_the_precursor's_uptake_on_Mo(110)_over_that_on_SiO₂": {"without the inhibitor": {"r²SCAN+rVV10": [1.0, 1.8, 2.2], "rev-vdW-DF2": [2.0, 2.5, 2.8], "optB88-vdW": [0.0, 0.4, 1.0], "spread": [2.0, 2.1, 1.8]}}, "at_400_C": {"the inhibitor": "By r²SCAN+rVV10, on Mo(110) the inhibitor may decompose, and on SiO₂ it is thinned by heat. On Mo(110) heat breaks up a better-held molecule of the layer in very roughly 10^-1 s (C₅H₉O* → C₄H₉* + CO*, +1.7 eV), though its fragments lie so high, where its path ended, that they would nearly always rejoin. What that leaves can differ from the calculated gap. On Mo(110) the layer is of what a lone molecule went on to become (tBuCOOH → C₅H₉O* + O* + ½ H₂) after scission of its O–H bond, which might not happen in a crowd. On SiO₂ heat removes a better-held molecule of the layer in about 10^-4 s (C₅H₉O₂* + H* → tBuCOOH, +1.8 eV), but that uses up the acidic H, and so only thins it. What that leaves can differ from the calculated gap.", "without the inhibitor": "By r²SCAN+rVV10, on Mo(110) the precursor binds by 6.8 eV and stays, and is assumed to be taken up at every collision, which is an upper limit, as any barrier on its way in is left out. On SiO₂ the precursor is taken up by reacting (O–H* + MoCl₅ → O–MoCl₄* + HCl), at about 10^2 s⁻¹. On SiO₂ that reaction may have an easier way than the one that is given, so the rate may be too low. Its calculated uptake is at least tenfold faster on Mo(110) by r²SCAN+rVV10 and rev-vdW-DF2, but within tenfold on the two by optB88-vdW. It's over 1 s⁻¹ on both by all 3 methods."}}, "run_times": {"about": "Measured hours of all the calculations that this pair draws on, most of which other records share. A card is a GPU.", "programs": ["dft", "dft", "PET-MAD-S 1.6.0", "simple-dftd3 1.7"], "r²SCAN+rVV10": {"core_hours": 1905.99}, "rev-vdW-DF2": {"core_hours": 176.63}, "optB88-vdW": {"core_hours": 200.88}, "HSE06-D3(BJ)": {"core_hours": 37.93, "card_hours": 0.17}, "ωB97M-V": {"core_hours": 33.78, "card_hours": 0.14}, "searches, and other runs": {"core_hours": 593.28, "card_hours": 0.25}}}